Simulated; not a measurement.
{"formula": "AgMoO2(AsO4)", "space_group": "P2_12_12_1", "property": "spin–orbit splittings at the band edges", "method": {"name": "r²SCAN with spin–orbit coupling", "program": "dft", "known_error": "In our tests on 11 semiconductors with no atom heavier than tellurium, r²SCAN's split-off energies were typically 5% under the measured ones (in Carrier and Wei, arXiv:cond-mat/0403409), while its gaps are usually too narrow, and its spin splittings have had only one test against measurement (Sakano et al., arXiv:1205.3005)."}, "notes": ["The bands, and so the gap, were made self-consistent with spin–orbit coupling, with no atom moved.", "Coordinates of k are in the reciprocal axes of the conventional cell.", "The remaining notes are on the crystal's structure and ground state.", "r²SCAN puts Cu's and Ag's filled d levels too high, so such a compound's gap is typically 0.8 to 1.5 eV too narrow, and can close."], "structure": {"cell": {"a": 6.547, "b": 7.496, "c": 10.044}, "sites": [["Ag", "4a", 0.0154, 0.1457, 0.0059], ["Mo", "4a", 0.2376, 0.7036, 0.8191], ["As", "4a", 0.2444, 0.7084, 0.1606], ["O", "4a", 0.0374, 0.8436, 0.1665], ["O", "4a", 0.0541, 0.1483, 0.6681], ["O", "4a", 0.2294, 0.9114, 0.8887], ["O", "4a", 0.2484, 0.4106, 0.5199], ["O", "4a", 0.2487, 0.5826, 0.2985], ["O", "4a", 0.2405, 0.7483, 0.6491]], "relaxed_in": "r²SCAN", "starting_structure": "a calculated one from the Alexandria database"}, "values": {"r²SCAN_gap_without_the_coupling_eV": 2.16, "r²SCAN_gap_with_the_coupling_eV": 2.05, "valence_top_at": "near k = (0.42, 0.17, 0)", "conduction_bottom_at": "zone-boundary point k = (0.5, 0.5, 0)", "valence_spin_splitting_meV": 22, "valence_spin_splitting_coefficient_α_eV_Å": 0.12, "conduction_spin_splitting_meV": 0}, "ground_state": {"method": "r²SCAN", "program": "dft", "energy_above_hull_meV_per_atom": 0, "magnetic_order": "none"}, "notes_on_the_results": {"notes": ["Without the coupling, neither edge is a threefold level that lies clear of the other bands, so no split-off energy is given.", "Spins at the valence edge: the band's two branches lie 22 meV apart. The edge lies 0.161 Å⁻¹ from the zone-boundary point k = (0.5, 0, 0), where time reversal makes them meet, and 5.1 meV higher than the band there. Near that point they part by 2αk, with a linear coefficient α of 0.12 eV Å along [1 0 0] and next to nothing across it. The edge's offset is partly in a direction with less splitting, and parts the levels only as 0.080 Å⁻¹ would at the largest α. The spins keep mostly to one axis, along [1 0 0]. Their component along it makes up 100% of their squared length, with each direction of k weighted by its splitting squared. Rashba's pattern makes up 0% of the spins' squared length, with the same weights.", "Spins at the conduction edge: the band's two branches lie within 1 meV of each other. At the zone-boundary point k = (0.5, 0.5, 0) the level is fourfold, or nearly, so no one linear coefficient describes it."]}, "run_times": {"this_property": ["r²SCAN+SOC single point with band energies (36 atoms, 24 k-points, with a search for the band edges over many further k-points): 3.6 min on 16 vCPUs (AMD EPYC)."]}}